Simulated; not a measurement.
{"formula": "RbPuGeSe3", "space_group": "P2_1/m", "property": "refractive index and optical absorption", "method": {"name": "r²SCAN+rVV10 by independent particles, moved to HSE06's gap, without excitons, local fields, phonons or spin–orbit coupling", "program": "dft", "known_error": "We have no test on magnets, and in our tests on 54 other crystals with direct gaps over 1.2 eV, it missed the refractive index measured below the gap by 3% on average."}, "notes": ["Spin–orbit coupling, which is left out, splits a partly filled f shell, and may change the gap and this spectrum markedly.", "The onsets share the error of HSE06's gap. We have no test on such magnets, and in our tests on four magnetic dioxides of actinides HSE06 missed the measured gap by 0.3 eV on average.", "Coordinates of k are in the reciprocal axes of the conventional cell.", "The remaining notes are on the crystal's structure and ground state.", "A partly filled 5f shell has several states in r²SCAN, and a calculation can end in one that is up to 0.1 eV per atom above the lowest, with another gap and another ranking of the magnetic orders.", "r²SCAN puts the filled 5f levels of plutonium too high and the empty ones too low, so the real gap may be much wider than r²SCAN's.", "The ground state's two gaps alone don't show whether spin–orbit coupling has inverted the bands.", "With spin–orbit coupling a gap in r²SCAN+rVV10 is usually too narrow, unless the bands are inverted, so it needn't be nearer the real one than the gap without.", "r²SCAN+rVV10 can choose the wrong magnetic order, or give one to a crystal that really has none."], "caution": "Some of these results are doubtful; see the notes after them.", "values": {"refractive_index_at_long_wavelengths": 2.6, "electronic_permittivity": 6.76, "refractive_index_at_589_nm": 2.92, "refractive_index_at_589_nm_by_polarisation": {"at 17° from c": 2.51, "at 35° from a": 2.92, "along b": 3.29}, "birefringence_at_long_wavelengths": 0.554, "birefringence_at_589_nm": 0.772, "abbe_number": null, "onset_of_direct_absorption_at_1_per_μm_eV": 1.48, "onset_above_band_gap_eV": 0.23, "onset_of_direct_absorption_at_10_per_μm_eV": 2.27, "direct_absorption_at_589_nm_per_μm": 5.5, "efficiency_of_an_ideal_solar_cell_0.5_μm_thick_by_direct_absorption_percent": 26.4}, "structure": {"cell": {"a": 8.746, "b": 4.067, "c": 11.242, "beta": 108.07}, "sites": [["Rb", "2e", 0.2428, 0.25, 0.287], ["Pu", "2e", 0.6445, 0.25, 0.1582], ["Ge", "2e", 0.1247, 0.25, 0.5574], ["Se", "2e", 0.1004, 0.25, 0.768], ["Se", "2e", 0.6014, 0.25, 0.8923], ["Se", "2e", 0.6759, 0.25, 0.4276]], "relaxed_in": "r²SCAN+rVV10", "starting_structure": "a calculated one from the Alexandria database"}, "ground_state": {"method": "r²SCAN+rVV10", "program": "dft", "energy_above_hull_meV_per_atom": 47, "magnetic_order": "ferromagnetic", "kind_of_order_is_decided_in_this_method": false}, "notes_on_the_results": {"notes": ["Every transition is moved up by 0.69 eV, which makes the least direct gap 1.29 eV, as in HSE06. The band gap in HSE06 is 1.24 eV, and without a phonon or the flip of a spin nothing is absorbed between the two.", "The transition across r²SCAN+rVV10's least direct gap, at the zone-boundary point k = (0, 0, 0.5), is weak: its Kane energy 2|p|²/m is 0.04 eV, as a mean over polarisations. The first transition at that point whose mean Kane energy is 1 eV or more lies 2.11 eV higher.", "Some polarisation reaches 1 per μm at 1.45 eV, and at 2.09 eV all of them do, a spread of 0.64 eV. The first polarisation lies at 52° from c and the last at 22° from c, 74° apart.", "Up to 8 eV, the mean ε₂, smoothed by 0.1 eV, has 5 peaks, of which the lowest in energy and the most prominent are 1.6 at 1.7 eV, 5.6 at 3.3 eV, 7.1 at 5.5 eV and 6.2 at 6.5 eV.", "Light of 589 nm lies above the direct gap, so the index there is the real part of a complex one, which we haven't tested and which can change fast with the wavelength. The mean index rises by 0.1387 from 656 to 486 nm, for an Abbe number of 13.8, which doesn't count, since the crystal absorbs at or near those wavelengths.", "Sunlight (AM1.5G) offers 38.0 mA/cm² above the band gap of 1.24 eV, of which a film 500 nm thick on a mirror, with no reflection at its front, absorbs 30.6. With only the radiative loss of a perfect absorber with that gap, a film's efficiency would be 26.4%. That is as uncertain as the absorption near the edge.", "The shift exceeds the gap that it corrects, so the strength of the absorption near the edge is uncertain. Where that absorption is strong, the index is uncertain too, even at long wavelengths. In a magnet one shift for all transitions is crude, and those within an ion's own shell, which colour many such crystals, are missing. With Pu, spin–orbit coupling could lower the edge by anything from almost nothing to about 1.2 eV, and no value from this spectrum is corrected for that. If p, d or f levels of Pu form a band edge, spin–orbit coupling mixes them, which can brighten a weak or forbidden transition, though not one that parity forbids, and can shrink the spread between polarisations. r²SCAN+rVV10 misplaces the f levels of Pu, so the transitions from or to them are unreliable.", "The remaining notes are on the crystal's structure and ground state.", "The ground state's moments on plutonium are the spins alone, without the orbital moments that spin–orbit coupling brings. The real moments on plutonium, and their order, may be quite different, or they may vanish.", "The magnetic order is undecided, since the lowest states are too close to rank with confidence.", "The gap depends on the order: in r²SCAN+rVV10 and on the same k-points, another state, with opposed spins and no net moment, has a gap that is 0.07 eV wider."]}, "run_times": {"this_property": ["HSE06 single point with band energies, 2 runs (12 atoms, 24 k-points, bands at 6 k-points, spin-polarised): 20 to 28 min each on 16 vCPUs (Intel Xeon).", "PBEsol+U single point, 2 runs (12 atoms, 8 k-points, spin-polarised): 34 s to 5.1 min each on 4 vCPUs (Intel Xeon).", "PBEsol+U search for the lowest filling of the orbitals (12 atoms, 8 k-points, spin-polarised, light settings): 5.5 min on 4 vCPUs (Intel Xeon).", "r²SCAN+rVV10 single point with independent-particle optics (12 atoms, 112 k-points, 91 empty bands, k·p interpolation between the k-points, spin-polarised): 22 min on 32 vCPUs (Intel Xeon).", "r²SCAN+rVV10 single point with independent-particle optics (12 atoms, 112 k-points, 1 k-point for the optics, 44 empty bands, spin-polarised): 12 min on 16 vCPUs (Intel Xeon).", "Together these used 29 vCPU-hours."]}}